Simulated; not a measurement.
{"formula": "Ac3Ru2O10", "space_group": "C2/m", "property": "Mössbauer parameters", "of": {"nucleus": "99Ru"}, "method": {"name": "r²SCAN", "program": "dft", "known_error": "In our tests its isomer shifts missed 11 measured ones by 0.06 mm/s on average, of a range of 1.9."}, "notes": ["The parameters are for atoms at rest. Velocities are for the γ ray of 89.4 keV. The coupling is eQVzz, for the excited level's tabulated quadrupole moment Q of +231 mb (Stone, IAEA, INDC(NDS)-0833, 2021).", "The hyperfine field rests on the calculated magnetic order, leaves out its orbital and dipolar parts, which can be as large, and isn't given as a value. In our tests on two oxides, with parallel spins, it was 0.9 and 2.9 times the measured one.", "The isomer shift is against Ru metal, from the density at the nucleus by a straight line that is fitted to the measured shifts of 11 sites. Four of those are complex ions, which we calculated in salts of our own choice. We haven't compared this nucleus's calculated couplings with measured ones.", "The gradients are those of the magnetic state, whose order, uneven filling of the orbitals or slight distortion can give a site a gradient or an asymmetry that the structure's symmetry forbids.", "The gradient at Ru depends on how its open d shell is filled, which spin–orbit coupling, left out here, can change. In our tests on four salts of Fe with nearly degenerate d orbitals, the splittings were mostly 1.6 to 3 times too large.", "Where the asymmetry is near 1, the signs and Vzz's axis say little.", "The remaining notes are on the crystal's structure and ground state.", "Without a U, r²SCAN can turn an insulating oxide or halide with moments into a metal.", "The magnetic orders were compared without spin–orbit coupling, which is strong on Ru, and can change which is lowest.", "r²SCAN can give a metal moments that are too large, or that the real one lacks, and can choose the wrong order."], "structure": {"cell": {"a": 8.045, "b": 8.129, "c": 7.144, "beta": 115.66}, "sites": [["Ac", "2a", 0, 0, 0], ["Ac", "4h", 0, 0.2565, 0.5], ["Ru", "4i", 0.3622, 0, 0.8187], ["O", "4i", 0.0984, 0, 0.7185], ["O", "4i", 0.317, 0, 0.5269], ["O", "4i", 0.3649, 0, 0.096], ["O", "8j", 0.1389, 0.268, 0.211]], "relaxed_in": "r²SCAN", "starting_structure": "a guess, made by putting other elements into another crystal's structure, and relaxing or resizing it with learned potentials"}, "values": {"sites": {"Ru": {"isomer_shift_mm_per_s": 0.18, "quadrupole_coupling_mm_per_s": -0.59, "Vzz_1e21_V_per_m2": -7.64, "asymmetry": 0.92, "Vzz_axis": "along b (towards a neighbouring O)", "contact_hyperfine_field_T": null}}}, "ground_state": {"method": "r²SCAN", "program": "dft", "energy_above_hull_meV_per_atom": 0, "magnetic_order": "antiferromagnetic"}, "notes_on_the_results": {"notes": ["At Ru the calculation gives a contact hyperfine field of size 30.2 T.", "By Löwdin's projections, Ru's d orbitals hold 6.01 electrons, and dxy + dx²−y² − (dxz + dyz)/2 − dz² is +0.04, with z along the axis of Vzz. These counts move charge from anions to cations, so they compare only between sites with like neighbours, and to about 0.03 electron. A positive imbalance makes Vzz more positive, but uneven p orbitals, which aren't counted, often outweigh it."]}, "run_times": {"this_property": ["r²SCAN single point with electric field gradients, 2 runs (30 atoms, spin-polarised): 66 s (144 k-points) and 2.5 min (245 k-points) on 16 vCPUs (Intel Xeon).", "r²SCAN single point (30 atoms, 216 k-points, spin-polarised): 69 s on 16 vCPUs (AMD EPYC).", "Together these used 77 vCPU-minutes."]}}